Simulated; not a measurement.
{"material": "ScH₂ on ZnO(10-10)", "family": "contacts to zinc oxide and gallium oxide", "design": {"semiconductor": "ZnO", "face": "(10-10)", "contact": "ScH2"}, "name": "ScH₂ on ZnO(10-10)", "semiconductor": "ZnO", "semiconductor_face": "(10-10)", "contact": "ScH2", "contact_structure": "relaxed from COD 9009038", "contact_space_group": "Fm-3m", "spin": "none, so any magnetic order is left out", "terminating_element": null, "segregated_element": null, "method": "Periodic cells of alternating semiconductor and contact, each with two interfaces and its own orientation of the contact, which takes the strain. The learned potential PET-MAD chose each cell's endings and arrangement. Our DFT code then relaxed all but the semiconductor's middle in r²SCAN (PAW, 480 eV). A barrier joins r²SCAN's Fermi level to the bulk's HSE06 band edges through the electrostatic potential in that middle, with spin–orbit coupling in the valence edge. It and the interface energy are means of the cell's two interfaces. The interface energy is against the bulk semiconductor and the strained contact, whose strain energy is the learned potential's, at the chemical potentials given, which are in the middle of any range that is left free, and against the pure element for any added atoms. That with no reservoir has each cell at the potentials that favour it least, of those that the two crystals allow. A relaxation has settled once its forces are under 0.12 eV/Å and the next step promises under 0.03 eV, or once they are under 0.35 eV/Å and two steps have gained under 0.03 eV.", "check_against_measurements": {"summary": "This method failed its comparison with measurements on such contacts. Against published electron barriers of 28 contacts on ZnO and β-Ga₂O₃, it was 0.57 eV off (root mean square), and 0.28 eV too low on average. The difference between two contacts was 0.75 eV off, which is worse than the 0.25 eV of predicting none, as it makes barriers vary with the metal far more than measured ones do. Compounds and interface energies are unchecked. That comparison came before the search was made to favour stoichiometric faces, and a rerun of most of its cases was still worse than predicting none. The calculated gaps of ZnO and β-Ga₂O₃ are only 2.50 and 4.19 eV, against a measured 3.35 (as quoted in Allen's thesis, University of Canterbury, 2008) and 4.88 (as quoted by Mock et al., Physical Review B 96, 245205, 2017), so hole barriers are probably too low. So these values are this method's, and aren't known to be a real contact's.", "properties": {}}, "notes": ["every interface is clean and at 0 K; the search lets the outer 3 to 4 Å of each crystal mix, which for a reactive metal can take up most or all of the contact, as that may be only 11 Å thick", "the search is short and can miss the lowest arrangement, and the barriers have no image lowering or band bending", "the k-mesh is shifted to leave out the zone's centre, so states at a band's very edge aren't sampled; a negative barrier means that the Fermi level lies in the band, and its size is rough", "VASP supplied the band edges' small steps from the k-mesh to the true extrema, and the spin–orbit shift", "in choosing the cells, any more or less O than a stoichiometric face has was priced at whichever end of the semiconductor's range of chemical potentials favours it least"], "caution": "Some of these results are doubtful; see the notes after them.", "electron_barrier_eV": -0.02, "hole_barrier_eV": 2.52, "hse06_band_gap_eV": 2.5, "interface_energy_J_per_m2": -2.46, "interface_energy_with_no_reservoir_J_per_m2": -0.49, "values_are": "means over the cells", "cells_without_a_result": 0, "barrier_standard_error_eV": 0.43, "barrier_standard_error_is": "from the difference between a cell's two interfaces", "chemical_potentials_against_the_elements_eV": {"Zn": -1.64, "O": -1.64, "Sc": -1.14, "H": -0.57}, "cells": [{"contact_face": "(100)", "contact_strains_percent": [3.4, -3.8], "area_angstrom2": 67.7, "formula": "H60O69Sc36Zn63", "electron_barrier_eV": -0.02, "hole_barrier_eV": 2.52, "interface_energy_J_per_m2": -2.46, "rough_electron_barriers_at_the_semiconductors_upper_and_lower_faces_from_the_field_in_its_middle_eV": [0.41, -0.45], "k_mesh": [4, 4, 1], "largest_force_eV_per_angstrom": 0.106, "relaxation_settled": true, "thickest_mixed_layer_angstrom": 2.4, "contact_atoms": 96, "contact_atoms_over_3.6_angstrom_from_the_semiconductors": 39, "structure_from_the_learned_potential": {"lattice_angstrom": [[6.478, 0.0, 0.0], [0.0, 10.451, 0.0], [0.595, 3.384, 37.063]], "species": ["Sc", "Sc", "Sc", "Sc", "Sc", "Sc", "H", "H", "H", "H", "H", "H", "H", "H", "H", "H", "O", "H", "O", "Sc", "Sc", "O", "Sc", "Sc", "O", "Sc", "Sc", "H", "O", "O", "O", "O", "Zn", "Zn", "Zn", "Zn", "Zn", "Zn", "O", "Zn", "O", "O", "Zn", "Zn", "O", "O", "O", "O", "Zn", "Zn", "O", "Zn", "Zn", "Zn", "O", "Zn", "O", "Zn", "O", "Zn", "O", "Zn", "O", "Zn", "O", "Zn", "O", "Zn", "O", "Zn", "O", "Zn", "O", "Zn", "O", "Zn", "O", "Zn", "O", "Zn", "O", "Zn", "O", "Zn", "O", "Zn", "O", "Zn", "O", "Zn", "O", "Zn", "O", "Zn", "O", "Zn", "O", "Zn", "O", "Zn", "O", "Zn", "O", "Zn", "O", "Zn", "O", "Zn", "O", "Zn", "O", "Zn", "O", "Zn", "O", "Zn", "O", "Zn", "Zn", "Zn", "Zn", "O", "O", "O", "O", "Zn", "O", "O", "Zn", "O", "O", "Zn", "Zn", "Zn", "O", "Zn", "Zn", "Zn", "O", "O", "O", "Zn", "Zn", "O", "O", "Zn", "Zn", "O", "O", "Zn", "Zn", "Sc", "O", "H", "O", "O", "O", "Sc", "Sc", "Sc", "Sc", "Sc", "H", "H", "H", "O", "H", "H", "H", "H", "H", "H", "H", "H", "Sc", "Sc", "Sc", "Sc", "Sc", "Sc", "H", "H", "H", "H", "H", "H", "H", "H", "H", "H", "H", "H", "Sc", "Sc", "Sc", "Sc", "Sc", "Sc", "H", "H", "H", "H", "H", "H", "H", "H", "H", "H", "H", "H", "Sc", "Sc", "Sc", "Sc", "Sc", "Sc", "H", "H", "H", "H", "H", "H", "H", "H", "H", "H", "H", "H"], "cartesian_positions_angstrom": [[2.576, 3.676, -14.016], [5.827, 7.077, -14.004], [5.824, 0.158, -14.053], [2.47, 0.131, -14.032], [2.498, 7.046, -13.914], [5.688, 3.712, -13.848], [0.899, 9.482, -13.621], [0.899, 1.195, -13.616], [5.401, 8.833, -13.212], [2.909, 8.794, -13.131], [4.161, 0.322, -13.103], [2.561, 1.943, -13.068], [2.369, 5.315, -12.865], [5.694, 1.976, -12.888], [5.803, 5.431, -12.826], [0.961, 3.48, -12.652], [0.907, 7.196, -12.688], [4.209, 7.084, -12.646], [4.069, 3.718, -12.516], [3.996, 1.849, -11.74], [4.242, 9.139, -11.706], [2.391, 0.095, -11.681], [0.935, 1.571, -11.678], [0.952, 8.892, -11.643], [5.917, 10.518, -11.569], [2.099, 4.657, -10.945], [5.21, 5.953, -10.897], [2.837, 8.057, -10.894], [5.547, 7.907, -10.629], [2.324, 2.694, -10.591], [0.274, 4.933, -10.122], [3.563, 5.434, -9.837], [5.427, 0.669, -9.467], [6.132, 3.058, -9.457], [2.404, 8.514, -9.262], [0.045, 8.751, -9.092], [3.322, 1.942, -9.027], [3.296, 5.186, -7.768], [3.217, 3.22, -7.55], [3.336, 10.448, -7.494], [6.444, 3.304, -7.52], [3.22, 8.453, -7.514], [0.009, 0.068, -7.393], [0.042, 5.212, -7.216], [6.431, 8.444, -7.192], [1.745, 5.827, -6.666], [4.807, 5.816, -6.653], [1.674, 0.622, -6.544], [1.6, 2.606, -6.565], [4.833, 2.626, -6.519], [4.867, 0.661, -6.423], [4.768, 7.793, -6.499], [1.641, 7.807, -6.474], [4.858, -0.031, -4.591], [4.842, 8.444, -4.662], [4.844, 5.246, -4.663], [4.859, 3.276, -4.691], [1.623, 0.005, -4.644], [1.628, 8.472, -4.655], [1.64, 5.231, -4.664], [1.613, 3.256, -4.723], [3.239, 7.846, -3.74], [3.239, 5.866, -3.74], [3.239, 2.62, -3.74], [3.239, 0.64, -3.74], [6.478, 7.846, -3.74], [6.478, 5.866, -3.74], [6.478, 2.62, -3.74], [6.478, 0.64, -3.74], [6.478, 0.008, -1.87], [6.478, 8.479, -1.87], [6.478, 5.233, -1.87], [6.478, 3.253, -1.87], [3.239, 0.008, -1.87], [3.239, 8.479, -1.87], [3.239, 5.233, -1.87], [3.239, 3.253, -1.87], [4.858, 7.846, -0.935], [4.858, 5.866, -0.935], [4.858, 2.62, -0.935], [4.858, 0.64, -0.935], [1.619, 7.846, -0.935], [1.619, 5.866, -0.935], [1.619, 2.62, -0.935], [1.619, 0.64, -0.935], [1.619, 0.008, 0.935], [1.619, 8.479, 0.935], [1.619, 5.233, 0.935], [1.619, 3.253, 0.935], [4.858, 0.008, 0.935], [4.858, 8.479, 0.935], [4.858, 5.233, 0.935], [4.858, 3.253, 0.935], [6.478, 7.846, 1.87], [6.478, 5.866, 1.87], [6.478, 2.62, 1.87], [6.478, 0.64, 1.87], [3.239, 7.846, 1.87], [3.239, 5.866, 1.87], [3.239, 2.62, 1.87], [3.239, 0.64, 1.87], [3.239, 0.008, 3.74], [3.239, 8.479, 3.74], [3.239, 5.233, 3.74], [3.239, 3.253, 3.74], [6.478, 0.008, 3.74], [6.478, 8.479, 3.74], [6.478, 5.233, 3.74], [6.478, 3.253, 3.74], [1.619, 7.847, 4.668], [1.622, 5.868, 4.669], [1.623, 2.622, 4.648], [1.616, 0.641, 4.666], [4.858, 7.847, 4.671], [4.857, 5.868, 4.671], [4.858, 2.616, 4.65], [4.855, 0.635, 4.674], [1.597, 10.44, 6.501], [4.816, 10.43, 6.519], [1.647, 5.24, 6.523], [4.858, 5.242, 6.528], [1.67, 3.252, 6.525], [4.885, 3.253, 6.526], [1.611, 8.464, 6.568], [4.842, 8.453, 6.575], [0.039, 2.597, 7.383], [0.016, 5.886, 7.438], [6.448, 0.603, 7.447], [3.279, 2.574, 7.429], [3.212, 0.59, 7.465], [3.25, 5.873, 7.498], [6.472, 7.861, 7.492], [3.222, 7.856, 7.507], [0.061, 5.148, 9.235], [0.139, 3.204, 9.272], [3.268, 5.124, 9.316], [2.608, 0.072, 9.331], [6.139, 0.136, 9.338], [3.383, 3.169, 9.333], [3.173, 8.577, 9.427], [6.433, 8.558, 9.426], [1.705, 2.222, 10.008], [5.005, 2.244, 10.006], [4.919, 5.844, 10.159], [1.643, 5.891, 10.182], [4.794, 7.782, 10.184], [1.57, 7.857, 10.309], [5.043, 3.126, 11.905], [1.695, 3.198, 11.961], [5.165, 5.214, 12.007], [1.431, 5.235, 12.029], [5.164, 10.297, 12.042], [3.469, 0.761, 12.25], [3.297, 5.458, 12.28], [4.882, 8.294, 12.28], [1.642, 8.36, 12.396], [0.323, 0.781, 12.628], [3.368, 2.752, 12.909], [1.962, 10.273, 13.141], [0.108, 2.795, 13.109], [3.205, 7.17, 13.326], [6.463, 7.293, 13.376], [4.849, 3.422, 14.439], [3.058, 8.873, 14.569], [3.16, 5.449, 14.51], [2.968, 1.712, 14.584], [4.762, 7.139, 14.593], [1.611, 7.107, 14.632], [6.394, 5.678, 14.616], [6.449, 8.736, 14.701], [4.874, 10.447, 14.68], [1.254, 3.554, 14.655], [6.359, 1.797, 14.817], [1.262, 10.412, 14.974], [4.782, 5.286, 15.653], [1.518, 5.313, 15.671], [4.659, 1.719, 15.77], [4.763, 8.833, 15.844], [1.495, 1.778, 15.916], [1.521, 8.752, 15.977], [1.516, 3.559, 16.942], [1.513, 0.056, 17.078], [1.505, 6.976, 16.989], [4.73, 3.537, 16.868], [4.728, 0.067, 17.016], [4.767, 7.003, 16.939], [3.133, 1.787, 17.123], [3.17, 8.762, 17.091], [3.15, 5.282, 16.951], [6.299, 1.775, 17.082], [6.342, 8.786, 17.101], [6.366, 5.255, 16.967], [6.355, 0.044, 18.295], [6.366, 7.014, 18.245], [6.351, 3.556, 18.196], [3.128, 0.041, 18.29], [3.141, 7.01, 18.232], [3.13, 3.559, 18.195], [6.356, 1.814, 19.39], [6.363, 8.746, 19.432], [6.366, 5.27, 19.377], [3.132, 1.811, 19.394], [3.133, 8.747, 19.429], [3.125, 5.271, 19.373], [1.506, 0.041, 19.49], [1.511, 7.016, 19.466], [1.503, 3.547, 19.41], [4.741, 0.052, 19.503], [4.75, 7.024, 19.465], [4.742, 3.536, 19.428], [4.749, 8.756, 20.648], [4.749, 5.282, 20.594], [4.744, 1.796, 20.6], [1.508, 8.739, 20.638], [1.503, 5.293, 20.589], [1.509, 1.79, 20.576], [4.741, 0.071, 21.878], [4.774, 7.024, 21.841], [4.743, 3.515, 21.77], [1.533, 0.031, 21.798], [1.47, 7.02, 21.902], [1.506, 3.539, 21.652], [6.366, 8.756, 21.919], [6.345, 5.296, 21.869], [6.382, 1.784, 21.809], [3.134, 8.76, 21.903], [3.132, 5.294, 21.831], [3.112, 1.776, 21.824]]}, "structure_relaxed_in_r2scan": {"lattice_angstrom": [[6.478, 0.0, 0.0], [0.0, 10.451, 0.0], [0.594, 3.275, 36.929]], "species": ["Sc", "Sc", "Sc", "Sc", "Sc", "Sc", "H", "H", "H", "H", "H", "H", "H", "H", "H", "H", "O", "H", "O", "Sc", "Sc", "O", "Sc", "Sc", "O", "Sc", "Sc", "H", "O", "O", "O", "O", "Zn", "Zn", "Zn", "Zn", "Zn", "Zn", "O", "Zn", "O", "O", "Zn", "Zn", "O", "O", "O", "O", "Zn", "Zn", "O", "Zn", "Zn", "Zn", "O", "Zn", "O", "Zn", "O", "Zn", "O", "Zn", "O", "Zn", "O", "Zn", "O", "Zn", "O", "Zn", "O", "Zn", "O", "Zn", "O", "Zn", "O", "Zn", "O", "Zn", "O", "Zn", "O", "Zn", "O", "Zn", "O", "Zn", "O", "Zn", "O", "Zn", "O", "Zn", "O", "Zn", "O", "Zn", "O", "Zn", "O", "Zn", "O", "Zn", "O", "Zn", "O", "Zn", "O", "Zn", "O", "Zn", "O", "Zn", "O", "Zn", "O", "Zn", "Zn", "Zn", "Zn", "O", "O", "O", "O", "Zn", "O", "O", "Zn", "O", "O", "Zn", "Zn", "Zn", "O", "Zn", "Zn", "Zn", "O", "O", "O", "Zn", "Zn", "O", "O", "Zn", "Zn", "O", "O", "Zn", "Zn", "Sc", "O", "H", "O", "O", "O", "Sc", "Sc", "Sc", "Sc", "Sc", "H", "H", "H", "O", "H", "H", "H", "H", "H", "H", "H", "H", "Sc", "Sc", "Sc", "Sc", "Sc", "Sc", "H", "H", "H", "H", "H", "H", "H", "H", "H", "H", "H", "H", "Sc", "Sc", "Sc", "Sc", "Sc", "Sc", "H", "H", "H", "H", "H", "H", "H", "H", "H", "H", "H", "H", "Sc", "Sc", "Sc", "Sc", "Sc", "Sc", "H", "H", "H", "H", "H", "H", "H", "H", "H", "H", "H", "H"], "cartesian_positions_angstrom": [[2.595, 3.786, -13.904], [5.814, 7.133, -13.947], [5.796, 0.252, -13.99], [2.456, 0.22, -13.934], [2.499, 7.089, -13.851], [5.656, 3.823, -13.749], [0.871, 9.615, -13.533], [0.882, 1.29, -13.539], [5.397, 8.917, -13.122], [2.957, 8.881, -13.138], [4.15, 0.37, -12.987], [2.564, 2.039, -12.947], [2.304, 5.419, -12.766], [5.708, 2.098, -12.735], [5.87, 5.513, -12.756], [0.972, 3.573, -12.525], [0.898, 7.339, -12.674], [4.18, 7.118, -12.599], [4.056, 3.939, -12.159], [4.026, 1.99, -11.693], [4.196, 9.169, -11.655], [2.342, 0.118, -11.58], [0.947, 1.634, -11.605], [0.922, 8.953, -11.59], [5.883, 10.562, -11.438], [1.942, 4.695, -10.916], [5.006, 5.879, -10.964], [2.732, 8.105, -10.978], [5.388, 7.863, -10.581], [2.213, 2.762, -10.425], [0.088, 4.95, -10.04], [3.29, 5.702, -9.713], [5.48, 0.661, -9.474], [6.107, 3.058, -9.404], [2.44, 7.669, -9.338], [0.132, 8.397, -9.068], [3.391, 2.011, -9.01], [3.274, 5.174, -7.702], [3.249, 3.223, -7.498], [3.402, 10.382, -7.614], [6.469, 3.311, -7.477], [3.229, 8.4, -7.615], [0.055, -0.004, -7.45], [0.048, 5.238, -7.329], [6.422, 8.427, -7.155], [1.722, 5.84, -6.632], [4.826, 5.813, -6.648], [1.731, 0.586, -6.593], [1.614, 2.565, -6.575], [4.872, 2.587, -6.498], [4.898, 0.627, -6.449], [4.735, 7.8, -6.51], [1.672, 7.844, -6.501], [4.857, -0.03, -4.624], [4.838, 8.442, -4.656], [4.847, 5.246, -4.685], [4.859, 3.277, -4.67], [1.628, 0.015, -4.686], [1.632, 8.477, -4.656], [1.637, 5.222, -4.682], [1.615, 3.243, -4.717], [3.239, 7.846, -3.74], [3.239, 5.866, -3.74], [3.239, 2.62, -3.74], [3.239, 0.64, -3.74], [6.478, 7.846, -3.74], [6.478, 5.866, -3.74], [6.478, 2.62, -3.74], [6.478, 0.64, -3.74], [6.478, 0.008, -1.87], [6.478, 8.479, -1.87], [6.478, 5.233, -1.87], [6.478, 3.253, -1.87], [3.239, 0.008, -1.87], [3.239, 8.479, -1.87], [3.239, 5.233, -1.87], [3.239, 3.253, -1.87], [4.858, 7.846, -0.935], [4.858, 5.866, -0.935], [4.858, 2.62, -0.935], [4.858, 0.64, -0.935], [1.619, 7.846, -0.935], [1.619, 5.866, -0.935], [1.619, 2.62, -0.935], [1.619, 0.64, -0.935], [1.619, 0.008, 0.935], [1.619, 8.479, 0.935], [1.619, 5.233, 0.935], [1.619, 3.253, 0.935], [4.858, 0.008, 0.935], [4.858, 8.479, 0.935], [4.858, 5.233, 0.935], [4.858, 3.253, 0.935], [6.478, 7.846, 1.87], [6.478, 5.866, 1.87], [6.478, 2.62, 1.87], [6.478, 0.64, 1.87], [3.239, 7.846, 1.87], [3.239, 5.866, 1.87], [3.239, 2.62, 1.87], [3.239, 0.64, 1.87], [3.239, 0.008, 3.74], [3.239, 8.479, 3.74], [3.239, 5.233, 3.74], [3.239, 3.253, 3.74], [6.478, 0.008, 3.74], [6.478, 8.479, 3.74], [6.478, 5.233, 3.74], [6.478, 3.253, 3.74], [1.619, 7.852, 4.691], [1.621, 5.874, 4.657], [1.622, 2.625, 4.667], [1.617, 0.645, 4.65], [4.858, 7.854, 4.697], [4.858, 5.876, 4.658], [4.858, 2.616, 4.669], [4.857, 0.636, 4.663], [1.605, 10.462, 6.518], [4.839, 10.449, 6.546], [1.639, 5.266, 6.539], [4.864, 5.268, 6.541], [1.658, 3.282, 6.516], [4.879, 3.283, 6.515], [1.62, 8.48, 6.567], [4.853, 8.467, 6.578], [0.029, 2.623, 7.406], [0.014, 5.919, 7.44], [6.464, 0.635, 7.43], [3.27, 2.613, 7.445], [3.224, 0.63, 7.43], [3.25, 5.898, 7.482], [6.483, 7.897, 7.538], [3.23, 7.878, 7.54], [0.046, 5.201, 9.277], [0.111, 3.252, 9.272], [3.264, 5.16, 9.334], [2.751, 0.13, 9.339], [6.361, 0.21, 9.398], [3.366, 3.2, 9.331], [3.201, 8.618, 9.426], [6.47, 8.604, 9.432], [1.683, 2.252, 10.018], [4.994, 2.244, 10.019], [4.9, 5.905, 10.157], [1.647, 5.947, 10.166], [4.83, 7.851, 10.224], [1.6, 7.914, 10.352], [5.016, 3.146, 11.894], [1.686, 3.198, 11.901], [5.08, 5.238, 12.035], [1.462, 5.258, 12.033], [5.201, 10.32, 12.142], [3.492, 0.777, 12.219], [3.28, 5.406, 12.284], [4.886, 8.32, 12.272], [1.646, 8.398, 12.387], [0.356, 0.847, 12.71], [3.337, 2.764, 12.912], [2.009, 10.301, 13.19], [0.104, 2.872, 13.094], [3.194, 7.152, 13.31], [6.46, 7.259, 13.343], [4.754, 3.418, 14.444], [3.043, 8.898, 14.57], [3.15, 5.434, 14.506], [2.931, 1.598, 14.542], [4.772, 7.116, 14.575], [1.59, 7.099, 14.635], [6.391, 5.571, 14.588], [6.431, 8.681, 14.7], [4.924, 10.425, 14.584], [1.397, 3.552, 14.604], [6.33, 1.946, 14.832], [1.223, 10.384, 14.991], [4.762, 5.33, 15.646], [1.526, 5.325, 15.662], [4.623, 1.693, 15.72], [4.743, 8.786, 15.796], [1.475, 1.768, 15.885], [1.503, 8.703, 15.964], [1.488, 3.56, 16.911], [1.503, 0.019, 17.058], [1.502, 6.951, 16.966], [4.733, 3.528, 16.833], [4.705, 0.022, 16.961], [4.752, 7.0, 16.905], [3.118, 1.781, 17.088], [3.165, 8.765, 17.074], [3.144, 5.24, 16.956], [6.264, 1.739, 17.076], [6.316, 8.768, 17.077], [6.36, 5.242, 16.959], [6.339, 0.042, 18.268], [6.354, 6.977, 18.212], [6.336, 3.53, 18.19], [3.114, 0.028, 18.268], [3.133, 6.981, 18.203], [3.116, 3.542, 18.184], [6.336, 1.797, 19.345], [6.341, 8.723, 19.376], [6.343, 5.257, 19.343], [3.12, 1.796, 19.342], [3.132, 8.731, 19.379], [3.124, 5.256, 19.344], [1.494, 0.019, 19.468], [1.498, 6.992, 19.439], [1.495, 3.539, 19.404], [4.724, 0.026, 19.483], [4.745, 7.002, 19.458], [4.722, 3.538, 19.434], [4.74, 8.738, 20.618], [4.738, 5.28, 20.606], [4.726, 1.785, 20.55], [1.494, 8.713, 20.57], [1.491, 5.278, 20.557], [1.492, 1.788, 20.516], [4.723, 0.074, 21.794], [4.77, 7.004, 21.827], [4.713, 3.496, 21.75], [1.524, 0.002, 21.721], [1.467, 7.014, 21.882], [1.499, 3.527, 21.622], [6.372, 8.718, 21.865], [6.355, 5.294, 21.853], [6.369, 1.789, 21.783], [3.11, 8.731, 21.845], [3.105, 5.279, 21.819], [3.084, 1.779, 21.78]]}}], "notes_on_the_results": {"notes": ["in cell 1 one or more of the contact's atoms have at least four O neighbours, as in their oxide, which the mixed layer's thickness can miss; the barrier is that of this reacted interface", "in cell 1 the two interfaces together hold much more O than the semiconductor's formula gives, as the search could add and remove atoms; a real contact with less O to draw on could have another barrier", "at electron barriers under 0.37 eV the Fermi level is inside r²SCAN's own conduction band, whose electrons may hold the barrier up", "in its cell the two crystals have mixed, so the interface isn't abrupt: the barrier there is that of the mixed layer found, and not of the contact's own crystal and face, and the interface energy includes the heat of that reaction, as far as this thin cell and short search let it go", "the search could add or remove atoms at the chemical potentials given, as if from a reservoir, and the interface energy includes what that gained; had the two crystals been their only source, with pure elements left over, the same cells would give −0.49 J/m², or less if those elements reacted in turn"]}, "run_times": ["structure search with the learned potential PET-MAD, 2 runs (215 to 228 atoms): 1,152 to 1,368 s each on 16 vCPUs (AMD EPYC, Intel Xeon).", "r²SCAN relaxation in our DFT code (228 atoms): 544 s on 16 vCPUs (Intel Xeon).", "r²SCAN single point in our DFT code (228 atoms): 1,885 s on 16 vCPUs (Intel Xeon)."]}